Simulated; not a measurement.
{"material": "amorphous SiO₂/largely crystalline HfO₂ with an oxide layer of 50% Tm and 50% Y", "family": "dipole layers between amorphous silica and largely crystalline hafnia", "design": {"dopant": "Y", "codopant": "Tm", "share": 50}, "added_cations_1e14_per_cm2": {"Tm": 3.63, "Y": 3.63}, "method": "Learned potentials made this structure. NEP89 quenched the two films, and PET-MAD relaxed them, and then, with every mass set to 25 u, melted the middle of the stack at 5000 K, held it at 3200 K for 4.5 ps, cooled it to 1400 K in 9 ps and then to 100 K, and relaxed it. r²SCAN in our DFT code at 500 eV (PAW, Γ point, dipole correction) then relaxed it for up to 12 steps, towards 0.12 eV/Å. Atoms tagged 0 stayed where the potentials put them, and those tagged 2 moved as one body. The undoped stacks' and crystalline oxides' values were calculated beforehand in our DFT code, with the same PAW files. A threshold shift is the vacuum step of a blank, which is the same stack with a layer of HfO₂, less this stack's. The learned potential is poor for open 4f shells, so it melted Lu in place of Tm, and only the DFT relaxation tells the two apart. There Tm is trivalent, with its 4f electrons held in the core, so their levels are left out of the gap.", "check_against_measurements": "This method missed its check: for six elements, differences between mean shifts were 0.32 V off, where 0.25 was allowed and predicting no change gives 0.44. That supports a large change's direction, and not its size. The other quantities are unchecked. No measured shift was compared for Tm. Measured with Y alone, in other stacks: −0.14 V for 0.1 nm of its oxide, and −0.22 V for 0.7 nm (Zheng et al., IEEE Transactions on Electron Devices, 2022).", "limits": "There is no silicon channel, gate metal or fixed charge, and the layer was put at the interface by hand. The potentials have no explicit long-range electrostatics. PET-MAD's energies favour large dipoles more than r²SCAN's do, so it probably exaggerates differences between layers. The slab's free faces can set its gap. The melt's height is fixed by an assumed volume for each oxide, which the added thickness mostly repeats.", "note": "This is one small glass. Its step scatters from glass to glass by 0.6 to 1.2 V, depending on the layer, so only the mean of many is a prediction. A state's shares are as our DFT code divides it among the atoms, and another division would give other shares.", "caution": "Some of these results are doubtful; see the notes after them.", "zero_of_the_shifts": "The blank only adds HfO₂ to HfO₂, which should shift nothing, yet its vacuum step lies 0.26 ± 0.05 V from that of the stack with no layer, for an unknown cause. So the zero of these shifts is unsure by about that much, and those from the blank were mostly more negative than the measured ones.", "threshold_shift_of_all_cells_V": {"mean": -0.305, "standard_error": 0.077, "cells": 127, "mean_from_the_stack_with_no_layer": -0.043}, "r2SCAN": {"vacuum_step_hafnia_less_silica_eV": 0.004, "slab_gap_eV": 2.806, "highest_filled_state_shares": {"O": 0.96, "Si": 0.0, "Hf": 0.02, "Y": 0.01, "Tm": 0.01}, "lowest_empty_state_shares": {"O": 0.54, "Si": 0.46, "Hf": 0.0, "Y": 0.0, "Tm": 0.0}, "threshold_shift_V": -0.752, "largest_force_left_eV_per_angstrom": 0.071, "dopants": {"Tm": {"effective_coordination_number": 5.37, "oxygen_bond_angstrom": 2.21, "share_of_its_oxygens_on_Si": 0.58, "share_of_its_oxygens_on_Hf": 0.47}, "Y": {"effective_coordination_number": 4.68, "oxygen_bond_angstrom": 2.247, "share_of_its_oxygens_on_Si": 0.47, "share_of_its_oxygens_on_Hf": 0.53}}, "Si_O_Si_bridges": 41, "oxygens_on_one_Si": 13, "O_O_bonds": 0}, "structure_from_the_learned_potentials": {"cell_angstrom": [10.5, 10.5, 29.0], "elements": "O Si Si O Si Si O O O O O O O O Si Si O Si O O Si O Si O O O O O O O O O Si Si Si Si O Si O O O O O O O O O Si Si Si O O Si O Si Si Si O O Si O Si O O O O O O O O Si O O O O Hf O Hf Hf O O Hf O O Hf O O O O O O O O O Hf O O O O Hf Hf O Hf Hf Hf O O Hf O Hf O O Hf Hf Hf O Hf O Hf Hf O Hf O O O O O O O O O O O O Hf O O Hf O O Hf Hf O O O Y O O O Y O O Tm Tm Tm O O Tm Y Y O O O O", "tags": "00111101010010011110101010000111100000111001111110000100010111100000100121211221211121122222111212121221122221222221121211111112212111122221121211111111111111111111", "positions_angstrom": [[3.792, 8.636, 7.633], [7.759, 6.128, 5.9], [9.634, 1.097, 9.319], [4.935, 7.923, 14.651], [0.078, 8.683, 8.931], [1.023, 7.99, 11.741], [2.529, 9.743, 5.704], [4.02, 5.418, 9.851], [0.84, 8.974, 7.507], [9.656, 7.362, 8.945], [9.82, 1.981, 8.035], [0.315, 0.647, 6.015], [1.318, 6.407, 11.701], [5.934, 2.507, 5.609], [5.158, 8.145, 8.374], [6.211, 0.364, 11.862], [8.011, 3.594, 11.758], [3.096, 1.656, 8.972], [5.139, 1.538, 12.36], [5.305, 6.587, 7.992], [2.076, 9.973, 13.721], [7.894, 6.068, 7.511], [5.031, 6.424, 10.794], [7.062, 10.428, 5.563], [6.532, 3.075, 9.66], [6.581, 5.103, 5.451], [7.075, 1.338, 7.761], [5.059, 8.904, 5.326], [7.426, 7.683, 5.491], [5.122, 7.914, 10.01], [2.156, 8.795, 12.589], [6.33, 0.516, 10.219], [7.361, 4.273, 10.436], [0.003, 4.905, 6.038], [1.467, 10.311, 6.788], [2.9, 5.617, 5.833], [6.392, 8.9, 7.631], [5.436, 4.038, 5.917], [3.171, 3.224, 12.136], [4.394, 6.385, 12.223], [2.539, 3.133, 9.2], [0.161, 3.307, 5.885], [8.515, 2.015, 5.712], [6.445, 5.578, 10.704], [0.55, 10.313, 14.089], [10.092, 8.132, 12.544], [3.209, 1.018, 10.505], [9.488, 2.904, 12.029], [6.082, 1.618, 9.034], [7.073, 1.446, 6.143], [10.377, 5.223, 7.637], [4.625, 1.343, 8.341], [3.629, 8.592, 5.997], [8.671, 4.838, 9.619], [6.535, 8.962, 5.992], [9.963, 1.967, 6.415], [4.356, 5.309, 8.256], [2.815, 0.783, 13.129], [9.2, 5.596, 5.317], [3.508, 1.675, 11.992], [1.019, 8.658, 10.224], [5.91, 9.066, 14.053], [9.601, 10.041, 9.143], [1.372, 5.433, 5.365], [4.016, 4.548, 5.246], [2.956, 5.472, 7.458], [5.168, 4.098, 7.532], [2.117, 0.875, 7.862], [0.169, 3.938, 11.756], [3.246, 7.139, 5.425], [9.157, 5.873, 8.49], [7.578, 0.662, 12.605], [4.294, 7.455, 23.754], [2.807, 1.685, 18.696], [0.796, 10.27, 23.71], [6.182, 10.227, 19.492], [4.287, 9.612, 19.923], [0.796, 3.65, 22.22], [4.296, 8.901, 22.232], [8.119, 0.849, 19.013], [6.048, 5.065, 21.738], [2.729, 5.364, 19.655], [9.438, 3.572, 18.349], [7.45, 8.588, 14.346], [4.295, 3.649, 22.222], [2.702, 4.236, 18.0], [7.416, 6.788, 16.532], [6.048, 10.315, 21.748], [0.795, 5.015, 23.695], [7.793, 10.269, 23.709], [7.798, 5.016, 23.695], [2.546, 5.064, 21.739], [7.604, 3.76, 20.135], [8.934, 10.191, 15.626], [2.318, 10.339, 19.531], [7.793, 2.211, 23.75], [1.828, 5.484, 14.537], [7.793, 7.456, 23.753], [7.967, 6.208, 19.417], [6.044, 6.311, 23.325], [7.592, 2.648, 18.445], [4.293, 2.209, 23.753], [0.796, 8.903, 22.235], [4.305, 2.888, 18.121], [7.24, 4.938, 15.937], [2.546, 2.535, 21.937], [9.546, 7.788, 21.943], [7.795, 8.902, 22.233], [9.544, 10.315, 21.753], [6.138, 5.424, 19.662], [6.044, 7.788, 21.942], [2.545, 10.316, 21.75], [9.545, 6.31, 23.325], [9.544, 1.068, 23.334], [2.545, 6.311, 23.325], [0.447, 1.456, 16.702], [9.673, 5.171, 19.582], [0.795, 2.212, 23.749], [9.572, 9.993, 19.583], [6.045, 1.064, 23.331], [9.466, 8.996, 17.841], [1.423, 5.938, 16.555], [0.632, 4.05, 16.538], [4.32, 3.942, 20.073], [0.89, 3.878, 20.098], [5.723, 4.569, 14.781], [7.747, 9.103, 20.167], [9.544, 2.536, 21.939], [4.299, 10.267, 23.706], [5.748, 1.645, 18.868], [4.296, 5.015, 23.695], [0.847, 6.093, 18.75], [8.896, 4.807, 14.817], [0.82, 9.046, 20.17], [7.878, 8.727, 16.589], [9.546, 5.064, 21.737], [6.043, 2.536, 21.938], [7.794, 3.65, 22.22], [2.546, 7.79, 21.942], [4.393, 6.451, 19.476], [0.996, 2.713, 18.19], [2.545, 1.066, 23.332], [6.236, 9.321, 17.647], [0.795, 7.456, 23.754], [2.262, 9.452, 17.784], [4.042, 8.772, 16.608], [5.678, 9.426, 12.445], [2.619, 9.551, 15.171], [9.575, 1.729, 10.727], [5.827, 2.047, 14.798], [7.642, 2.781, 16.274], [0.206, 7.28, 15.718], [9.042, 9.935, 13.545], [9.752, 2.773, 15.471], [2.072, 4.455, 10.917], [9.599, 2.158, 13.432], [0.472, 0.973, 19.332], [0.566, 9.8, 16.307], [10.426, 6.136, 13.781], [3.989, 5.973, 14.328], [4.461, 2.374, 16.27], [5.62, 10.387, 14.97], [6.16, 4.283, 17.926], [3.27, 6.718, 16.471]]}, "structure_after_r2SCAN": {"cell_angstrom": [10.5, 10.5, 29.0], "elements": "O Si Si O Si Si O O O O O O O O Si Si O Si O O Si O Si O O O O O O O O O Si Si Si Si O Si O O O O O O O O O Si Si Si O O Si O Si Si Si O O Si O Si O O O O O O O O Si O O O O Hf O Hf Hf O O Hf O O Hf O O O O O O O O O Hf O O O O Hf Hf O Hf Hf Hf O O Hf O Hf O O Hf Hf Hf O Hf O Hf Hf O Hf O O O O O O O O O O O O Hf O O Hf O O Hf Hf O O O Y O O O Y O O Tm Tm Tm O O Tm Y Y O O O O", "tags": "00111101010010011110101010000111100000111001111110000100010111100000100121211221211121122222111212121221122221222221121211111112212111122221121211111111111111111111", "positions_angstrom": [[3.792, 8.636, 7.633], [7.759, 6.128, 5.9], [9.654, 1.084, 9.307], [5.278, 7.728, 14.483], [0.073, 8.677, 8.909], [1.208, 7.965, 11.572], [2.529, 9.743, 5.704], [4.072, 5.381, 9.841], [0.84, 8.974, 7.507], [9.645, 7.361, 8.95], [9.82, 1.981, 8.035], [0.315, 0.647, 6.015], [1.455, 6.385, 11.438], [5.934, 2.507, 5.609], [5.158, 8.145, 8.374], [6.331, 0.247, 11.718], [8.091, 3.55, 11.744], [3.105, 1.64, 8.965], [5.301, 1.466, 12.174], [5.305, 6.587, 7.992], [2.361, 9.819, 13.534], [7.894, 6.068, 7.511], [5.085, 6.402, 10.76], [7.062, 10.428, 5.563], [6.549, 3.034, 9.683], [6.581, 5.103, 5.451], [7.075, 1.338, 7.761], [5.059, 8.904, 5.326], [7.426, 7.683, 5.491], [5.148, 7.896, 9.994], [2.415, 8.743, 12.314], [6.4, 0.396, 10.082], [7.4, 4.232, 10.441], [0.003, 4.905, 6.038], [1.467, 10.311, 6.788], [2.9, 5.617, 5.833], [6.392, 8.9, 7.631], [5.436, 4.038, 5.917], [3.325, 3.153, 12.108], [4.407, 6.342, 12.155], [2.576, 3.127, 9.182], [0.161, 3.307, 5.885], [8.515, 2.015, 5.712], [6.496, 5.551, 10.691], [0.84, 10.187, 13.884], [10.301, 8.088, 12.389], [3.22, 0.976, 10.472], [9.577, 2.876, 12.0], [6.09, 1.593, 9.024], [7.073, 1.446, 6.143], [10.377, 5.223, 7.637], [4.625, 1.343, 8.341], [3.629, 8.592, 5.997], [8.691, 4.809, 9.6], [6.535, 8.962, 5.992], [9.963, 1.967, 6.415], [4.356, 5.309, 8.256], [3.087, 0.686, 13.092], [9.2, 5.596, 5.317], [3.659, 1.611, 11.933], [1.122, 8.685, 10.094], [6.17, 8.923, 13.863], [9.596, 10.026, 9.147], [1.372, 5.433, 5.365], [4.016, 4.548, 5.246], [2.956, 5.472, 7.458], [5.168, 4.098, 7.532], [2.117, 0.875, 7.862], [0.238, 3.966, 11.833], [3.246, 7.139, 5.425], [9.157, 5.873, 8.49], [7.694, 0.597, 12.432], [4.662, 7.326, 23.374], [3.197, 1.531, 18.342], [1.164, 10.141, 23.329], [6.547, 10.089, 19.14], [4.656, 9.462, 19.556], [1.164, 3.521, 21.839], [4.664, 8.772, 21.852], [8.481, 0.709, 18.664], [6.416, 4.936, 21.358], [3.095, 5.258, 19.28], [9.765, 3.43, 17.898], [7.737, 8.513, 14.054], [4.663, 3.52, 21.841], [3.065, 4.089, 17.673], [7.751, 6.63, 16.153], [6.416, 10.186, 21.368], [1.163, 4.886, 23.314], [8.161, 10.14, 23.329], [8.166, 4.887, 23.314], [2.914, 4.934, 21.358], [8.005, 3.642, 19.758], [9.216, 10.101, 15.391], [2.677, 10.213, 19.201], [8.161, 2.082, 23.37], [2.098, 5.396, 14.223], [8.161, 7.327, 23.373], [8.314, 6.07, 19.018], [6.412, 6.182, 22.944], [7.933, 2.487, 18.097], [4.661, 2.08, 23.372], [1.164, 8.774, 21.854], [4.668, 2.769, 17.768], [7.571, 4.767, 15.641], [2.914, 2.406, 21.557], [9.914, 7.66, 21.563], [8.163, 8.773, 21.853], [9.912, 10.186, 21.373], [6.488, 5.302, 19.297], [6.412, 7.659, 21.561], [2.913, 10.187, 21.37], [9.913, 6.181, 22.944], [9.912, 0.939, 22.953], [2.913, 6.182, 22.944], [0.803, 1.246, 16.458], [9.989, 4.992, 19.203], [1.163, 2.082, 23.369], [9.935, 9.86, 19.241], [6.413, 0.935, 22.951], [9.802, 8.825, 17.528], [1.7, 5.772, 16.246], [1.056, 3.848, 16.213], [4.699, 3.839, 19.701], [1.223, 3.726, 19.722], [6.104, 4.408, 14.44], [8.114, 8.966, 19.801], [9.912, 2.407, 21.559], [4.667, 10.138, 23.326], [6.097, 1.492, 18.482], [4.664, 4.886, 23.315], [1.173, 5.931, 18.402], [9.243, 4.595, 14.564], [1.178, 8.902, 19.803], [8.21, 8.568, 16.288], [9.914, 4.934, 21.357], [6.411, 2.407, 21.558], [8.162, 3.522, 21.84], [2.914, 7.66, 21.562], [4.759, 6.338, 19.068], [1.397, 2.547, 17.881], [2.913, 0.937, 22.952], [6.575, 9.129, 17.337], [1.163, 7.327, 23.373], [2.595, 9.285, 17.491], [4.37, 8.571, 16.406], [5.832, 9.301, 12.274], [2.905, 9.254, 14.923], [9.721, 1.778, 10.675], [6.185, 1.898, 14.519], [7.93, 2.587, 15.967], [0.456, 7.133, 15.465], [9.301, 9.94, 13.322], [10.079, 2.575, 15.302], [2.192, 4.412, 10.933], [9.728, 1.94, 13.276], [0.854, 0.848, 19.057], [0.882, 9.587, 16.05], [10.646, 6.009, 13.525], [4.299, 5.763, 14.214], [4.746, 2.338, 15.895], [5.865, 10.242, 14.768], [6.506, 4.148, 17.569], [3.556, 6.52, 16.255]]}, "notes_on_the_results": {"known_limit": "Where our DFT code holds a lanthanide's 4f shell in the core, it uses pslibrary's PAW files with an added f projector. That projector was set by agreement with VASP, so a repeat in VASP isn't wholly independent. "}, "run_times": ["melt and quench of 2 cells with the learned potential PET-MAD, 64 runs (164 atoms): 2,358 to 5,002 s each on 4 vCPUs (AMD EPYC, Intel Xeon).", "r²SCAN relaxation in our DFT code, 128 runs (164 atoms): 153 to 1,364 s each on 16 vCPUs (AMD EPYC, Intel Xeon).", "HSE06 single point in our DFT code, 4 runs (164 atoms): 832 to 1,126 s each on 16 vCPUs (AMD EPYC, Intel Xeon)."]}